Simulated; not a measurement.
{"formula": "Y3Bi2As", "space_group": "P-3m1", "property": "plasma frequency and Fermi velocity", "method": {"name": "r²SCAN+rVV10", "program": "The DFT code and BoltzTraP2 26.3.1", "known_error": "In our tests on 28 metals, its plasma frequencies missed the measured ones by 13% in the median and were mostly too high, most of all in the magnets Fe and FeSn, at 1.7 and 2.6 times the measured."}, "notes": ["BoltzTraP2 interpolated the bands from 119 irreducible k-points. The sums over the Fermi surface are at 300 K, without spin–orbit coupling. The plasma frequency is Drude's, unscreened. All electrons are taken to have one mean free path λ, which isn't calculated. Correlations that make electrons heavier are left out."], "values": {"plasma_frequency_eV": 2.37, "rms_fermi_velocity_1e5_m_per_s": 6.91, "resistivity_times_mean_free_path_1e-16_ohm_m2": 60.9, "lowest_plasma_frequency_eV": 2.23, "highest_plasma_frequency_eV": 2.44, "resistivity_times_mean_free_path_along_best_axis_1e-16_ohm_m2": 58.1, "resistivity_times_mean_free_path_along_worst_axis_1e-16_ohm_m2": 67.4}, "structure": {"cell": {"a": 4.308, "c": 10.72}, "sites": [["Y", "1a", 0, 0, 0], ["Y", "2d", "1/3", "2/3", 0.3518], ["Bi", "2d", "1/3", "2/3", 0.8255], ["As", "1b", 0, 0, 0.5]], "relaxed_in": "r²SCAN+rVV10", "starting_structure": "a calculated one from the Open Quantum Materials Database"}, "ground_state": {"method": "r²SCAN+rVV10", "program": "dft", "energy_above_hull_meV_per_atom": 28, "magnetic_order": "none"}, "notes_on_the_results": {"notes": ["The plasma frequency is 2.44 eV in the ab plane and 2.23 along c, with a root mean square of 2.37. On their own k-mesh, these sums have 0.13 states per eV and atom at the Fermi level.", "The resistivity times λ is 58.1 × 10⁻¹⁶ Ω m² in the ab plane and 67.4 along c, with a harmonic mean of 60.9.", "The remaining notes are on the crystal's structure and ground state.", "Spin–orbit coupling takes the ground state's density of states at the Fermi level from 0.13 to 0.17 per eV per atom."]}, "run_times": {"this_property": ["r²SCAN+rVV10 single point with band energies (6 atoms, 243 k-points, bands at 68 k-points): 10 s on 4 vCPUs (AMD EPYC).", "r²SCAN+rVV10 single point with band energies, 2 runs (6 atoms, 243 k-points): 7 s (bands at 119 k-points) and 10 s (bands at 320 k-points) on 16 vCPUs (AMD EPYC).", "BoltzTraP2, band interpolation and Boltzmann transport, 2 runs (6 atoms, 4 bands): 5 s (68 irreducible k-points) and 6 s (119 irreducible k-points) on 4 vCPUs (AMD EPYC).", "Together these used 5.9 vCPU-minutes."]}}